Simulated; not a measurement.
{"formula": "NaZn2(HPO4)(PO4)", "space_group": "P-1", "property": "infrared spectrum", "method": {"name": "r²SCAN, from the harmonic vibrations at Γ and the Born charges", "program": "dft", "known_error": "In our tests of r²SCAN on 200 measured infrared and Raman lines of 41 crystals, half of the frequencies were within 1.6% and nine in ten within 7%, soft ones worst, but no intensity was compared with a measurement."}, "notes": ["By symmetry, the optical modes are 42Ag, seen in Raman spectra alone; and 39Au, seen in infrared spectra alone.", "Only a few kinds of bond are examined in naming a mode's motion, so it may also stretch others.", "The lines are at their harmonic, transverse frequencies. Stability away from Γ wasn't calculated. Intensities are areas, averaged over directions and for a mole of the formula as it's written. A relative one has the largest as 100, and is null where symmetry forbids the line. Only the main shares of the kinetic energy are given.", "Harmonic stretches of bonds to H lie several per cent above the real ones.", "The remaining notes are on the crystal's structure and ground state.", "The gap in r²SCAN is typically 20 to 30% too narrow, by our tests."], "values": {"infrared_active_lines": 39, "strongest_line_cm-1": 3147, "its_intensity_km_per_mol": 2464, "total_intensity_km_per_mol": 9600, "highest_polar_longitudinal_frequency_cm-1": 3192, "lines": [{"frequency_cm-1": 65, "symmetry": "Ag", "relative_intensity": null, "raman_active": true, "kinetic_energy": "Zn 46%, O 37%, P 16%"}, {"frequency_cm-1": 77, "symmetry": "Ag", "relative_intensity": null, "raman_active": true, "kinetic_energy": "O 38%, Zn 37%"}, {"frequency_cm-1": 90, "symmetry": "Au", "relative_intensity": 0, "raman_active": false, "kinetic_energy": "Zn 51%, O 31%, P 15%"}, {"frequency_cm-1": 90, "symmetry": "Ag", "relative_intensity": null, "raman_active": true, "kinetic_energy": "Zn 55%, O 35%"}, {"frequency_cm-1": 96, "symmetry": "Ag", "relative_intensity": null, "raman_active": true, "kinetic_energy": "O 42%, Zn 35%, P 16%"}, {"frequency_cm-1": 97, "symmetry": "Au", "relative_intensity": 0, "raman_active": false, "kinetic_energy": "O 52%, Zn 22%, P 18%"}, {"frequency_cm-1": 105, "symmetry": "Ag", "relative_intensity": null, "raman_active": true, "kinetic_energy": "Zn 55%, O 36%"}, {"frequency_cm-1": 112, "symmetry": "Au", "relative_intensity": 0, "raman_active": false, "kinetic_energy": "O 49%, Zn 44%"}, {"frequency_cm-1": 115, "symmetry": "Au", "relative_intensity": 0, "raman_active": false, "kinetic_energy": "O 68%, Zn 16%"}, {"frequency_cm-1": 119, "symmetry": "Au", "relative_intensity": 0, "raman_active": false, "kinetic_energy": "O 63%, Zn 22%"}, {"frequency_cm-1": 121, "symmetry": "Ag", "relative_intensity": null, "raman_active": true, "kinetic_energy": "O 45%, Zn 29%, Na 16%"}, {"frequency_cm-1": 122, "symmetry": "Ag", "relative_intensity": null, "raman_active": true, "kinetic_energy": "O 56%, Zn 24%"}, {"frequency_cm-1": 131, "symmetry": "Ag", "relative_intensity": null, "raman_active": true, "kinetic_energy": "O 67%"}, {"frequency_cm-1": 148, "symmetry": "Ag", "relative_intensity": null, "raman_active": true, "kinetic_energy": "O 69%"}, {"frequency_cm-1": 150, "symmetry": "Au", "relative_intensity": 3, "raman_active": false, "kinetic_energy": "Na 75%, O 17%"}, {"frequency_cm-1": 154, "symmetry": "Ag", "relative_intensity": null, "raman_active": true, "kinetic_energy": "Na 55%, O 36%"}, {"frequency_cm-1": 155, "symmetry": "Au", "relative_intensity": 2, "raman_active": false, "kinetic_energy": "O 72%, Zn 25%", "motion": "turns PO₄ groups"}, {"frequency_cm-1": 157, "symmetry": "Ag", "relative_intensity": null, "raman_active": true, "kinetic_energy": "Na 74%, Zn 15%"}, {"frequency_cm-1": 163, "symmetry": "Au", "relative_intensity": 6, "raman_active": false, "kinetic_energy": "Na 43%, O 41%"}, {"frequency_cm-1": 173, "symmetry": "Au", "relative_intensity": 0, "raman_active": false, "kinetic_energy": "Na 48%, O 26%, Zn 19%"}, {"frequency_cm-1": 183, "symmetry": "Ag", "relative_intensity": null, "raman_active": true, "kinetic_energy": "O 37%, Na 33%, Zn 19%"}, {"frequency_cm-1": 196, "symmetry": "Ag", "relative_intensity": null, "raman_active": true, "kinetic_energy": "O 50%, Zn 30%"}, {"frequency_cm-1": 205, "symmetry": "Au", "relative_intensity": 6, "raman_active": false, "kinetic_energy": "O 41%, Zn 29%, Na 19%"}, {"frequency_cm-1": 209, "symmetry": "Au", "relative_intensity": 3, "raman_active": false, "kinetic_energy": "O 45%, Zn 38%"}, {"frequency_cm-1": 225, "symmetry": "Ag", "relative_intensity": null, "raman_active": true, "kinetic_energy": "O 48%, Zn 39%"}, {"frequency_cm-1": 226, "symmetry": "Au", "relative_intensity": 5, "raman_active": false, "kinetic_energy": "Na 37%, O 37%, Zn 21%"}, {"frequency_cm-1": 235, "symmetry": "Ag", "relative_intensity": null, "raman_active": true, "kinetic_energy": "Na 43%, O 30%, Zn 23%"}, {"frequency_cm-1": 237, "symmetry": "Au", "relative_intensity": 0, "raman_active": false, "kinetic_energy": "O 44%, Zn 40%"}, {"frequency_cm-1": 243, "symmetry": "Ag", "relative_intensity": null, "raman_active": true, "kinetic_energy": "O 46%, Zn 41%"}, {"frequency_cm-1": 257, "symmetry": "Au", "relative_intensity": 2, "raman_active": false, "kinetic_energy": "O 67%, Zn 25%"}, {"frequency_cm-1": 266, "symmetry": "Ag", "relative_intensity": null, "raman_active": true, "kinetic_energy": "O 64%, Zn 17%"}, {"frequency_cm-1": 282, "symmetry": "Au", "relative_intensity": 0, "raman_active": false, "kinetic_energy": "O 79%, Zn 16%"}, {"frequency_cm-1": 290, "symmetry": "Ag", "relative_intensity": null, "raman_active": true, "kinetic_energy": "O 69%, Zn 21%"}, {"frequency_cm-1": 306, "symmetry": "Ag", "relative_intensity": null, "raman_active": true, "kinetic_energy": "O 78%", "motion": "turns PO₄ groups"}, {"frequency_cm-1": 312, "symmetry": "Au", "relative_intensity": 4, "raman_active": false, "kinetic_energy": "O 63%, P 18%"}, {"frequency_cm-1": 317, "symmetry": "Au", "relative_intensity": 2, "raman_active": false, "kinetic_energy": "O 59%, Zn 32%"}, {"frequency_cm-1": 329, "symmetry": "Ag", "relative_intensity": null, "raman_active": true, "kinetic_energy": "O 58%, Zn 24%, P 16%"}, {"frequency_cm-1": 341, "symmetry": "Au", "relative_intensity": 5, "raman_active": false, "kinetic_energy": "O 69%, Zn 21%"}, {"frequency_cm-1": 355, "symmetry": "Ag", "relative_intensity": null, "raman_active": true, "kinetic_energy": "O 78%"}, {"frequency_cm-1": 399, "symmetry": "Ag", "relative_intensity": null, "raman_active": true, "kinetic_energy": "O 89%", "motion": "bends HPO₄ groups"}, {"frequency_cm-1": 415, "symmetry": "Au", "relative_intensity": 3, "raman_active": false, "kinetic_energy": "O 88%", "motion": "bends HPO₄ groups"}, {"frequency_cm-1": 423, "symmetry": "Ag", "relative_intensity": null, "raman_active": true, "kinetic_energy": "O 88%"}, {"frequency_cm-1": 426, "symmetry": "Au", "relative_intensity": 3, "raman_active": false, "kinetic_energy": "O 87%"}, {"frequency_cm-1": 469, "symmetry": "Au", "relative_intensity": 1, "raman_active": false, "kinetic_energy": "O 82%"}, {"frequency_cm-1": 471, "symmetry": "Ag", "relative_intensity": null, "raman_active": true, "kinetic_energy": "O 85%", "motion": "bends HPO₄ groups"}, {"frequency_cm-1": 479, "symmetry": "Au", "relative_intensity": 3, "raman_active": false, "kinetic_energy": "O 82%"}, {"frequency_cm-1": 488, "symmetry": "Ag", "relative_intensity": null, "raman_active": true, "kinetic_energy": "O 81%", "motion": "bends PO₄ groups"}, {"frequency_cm-1": 525, "symmetry": "Ag", "relative_intensity": null, "raman_active": true, "kinetic_energy": "O 75%, P 22%", "motion": "bends HPO₄ groups"}, {"frequency_cm-1": 538, "symmetry": "Au", "relative_intensity": 5, "raman_active": false, "kinetic_energy": "O 80%, P 18%", "motion": "bends HPO₄ groups"}, {"frequency_cm-1": 557, "symmetry": "Ag", "relative_intensity": null, "raman_active": true, "kinetic_energy": "O 75%, P 21%", "motion": "bends PO₄ groups"}, {"frequency_cm-1": 560, "symmetry": "Au", "relative_intensity": 6, "raman_active": false, "kinetic_energy": "O 77%, P 20%", "motion": "bends PO₄ groups"}, {"frequency_cm-1": 577, "symmetry": "Au", "relative_intensity": 8, "raman_active": false, "kinetic_energy": "O 78%, P 18%", "motion": "bends HPO₄ groups"}, {"frequency_cm-1": 584, "symmetry": "Ag", "relative_intensity": null, "raman_active": true, "kinetic_energy": "O 82%", "motion": "bends HPO₄ groups"}, {"frequency_cm-1": 594, "symmetry": "Au", "relative_intensity": 3, "raman_active": false, "kinetic_energy": "O 72%, P 23%", "motion": "bends HPO₄ groups"}, {"frequency_cm-1": 594, "symmetry": "Ag", "relative_intensity": null, "raman_active": true, "kinetic_energy": "O 75%, P 18%", "motion": "bends HPO₄ groups"}, {"frequency_cm-1": 603, "symmetry": "Au", "relative_intensity": 3, "raman_active": false, "kinetic_energy": "O 74%, P 23%", "motion": "bends PO₄ groups"}, {"frequency_cm-1": 608, "symmetry": "Ag", "relative_intensity": null, "raman_active": true, "kinetic_energy": "O 75%, P 21%", "motion": "bends PO₄ groups"}, {"frequency_cm-1": 629, "symmetry": "Au", "relative_intensity": 6, "raman_active": false, "kinetic_energy": "O 72%, P 26%", "motion": "bends PO₄ groups"}, {"frequency_cm-1": 634, "symmetry": "Ag", "relative_intensity": null, "raman_active": true, "kinetic_energy": "O 73%, P 24%", "motion": "bends PO₄ groups"}, {"frequency_cm-1": 794, "symmetry": "Ag", "relative_intensity": null, "raman_active": true, "kinetic_energy": "H 90%", "motion": "bends HPO₄ groups"}, {"frequency_cm-1": 797, "symmetry": "Au", "relative_intensity": 6, "raman_active": false, "kinetic_energy": "H 91%", "motion": "bends HPO₄ groups"}, {"frequency_cm-1": 905, "symmetry": "Au", "relative_intensity": 9, "raman_active": false, "kinetic_energy": "O 79%, P 19%", "motion": "stretches P–O"}, {"frequency_cm-1": 910, "symmetry": "Ag", "relative_intensity": null, "raman_active": true, "kinetic_energy": "O 77%, P 21%", "motion": "stretches P–O"}, {"frequency_cm-1": 938, "symmetry": "Ag", "relative_intensity": null, "raman_active": true, "kinetic_energy": "O 76%, P 23%", "motion": "stretches P–O"}, {"frequency_cm-1": 945, "symmetry": "Au", "relative_intensity": 21, "raman_active": false, "kinetic_energy": "O 80%, P 19%", "motion": "stretches P–O"}, {"frequency_cm-1": 999, "symmetry": "Ag", "relative_intensity": null, "raman_active": true, "kinetic_energy": "O 75%, P 25%", "motion": "stretches P–O"}, {"frequency_cm-1": 1006, "symmetry": "Au", "relative_intensity": 23, "raman_active": false, "kinetic_energy": "O 81%, P 18%", "motion": "stretches P–O"}, {"frequency_cm-1": 1011, "symmetry": "Ag", "relative_intensity": null, "raman_active": true, "kinetic_energy": "O 86%", "motion": "stretches P–O"}, {"frequency_cm-1": 1038, "symmetry": "Au", "relative_intensity": 35, "raman_active": false, "kinetic_energy": "O 68%, P 32%", "motion": "stretches P–O"}, {"frequency_cm-1": 1052, "symmetry": "Au", "relative_intensity": 48, "raman_active": false, "kinetic_energy": "O 61%, P 38%", "motion": "stretches P–O antisymmetrically"}, {"frequency_cm-1": 1061, "symmetry": "Ag", "relative_intensity": null, "raman_active": true, "kinetic_energy": "O 60%, P 39%", "motion": "stretches P–O antisymmetrically"}, {"frequency_cm-1": 1076, "symmetry": "Ag", "relative_intensity": null, "raman_active": true, "kinetic_energy": "O 59%, P 41%", "motion": "stretches P–O antisymmetrically"}, {"frequency_cm-1": 1080, "symmetry": "Au", "relative_intensity": 22, "raman_active": false, "kinetic_energy": "O 57%, P 42%", "motion": "stretches P–O antisymmetrically"}, {"frequency_cm-1": 1083, "symmetry": "Ag", "relative_intensity": null, "raman_active": true, "kinetic_energy": "O 58%, P 40%", "motion": "stretches P–O antisymmetrically"}, {"frequency_cm-1": 1103, "symmetry": "Au", "relative_intensity": 16, "raman_active": false, "kinetic_energy": "O 60%, P 38%", "motion": "stretches P–O antisymmetrically"}, {"frequency_cm-1": 1126, "symmetry": "Au", "relative_intensity": 22, "raman_active": false, "kinetic_energy": "O 63%, P 37%", "motion": "stretches P–O antisymmetrically"}, {"frequency_cm-1": 1143, "symmetry": "Ag", "relative_intensity": null, "raman_active": true, "kinetic_energy": "O 60%, P 39%", "motion": "stretches P–O antisymmetrically"}, {"frequency_cm-1": 1257, "symmetry": "Au", "relative_intensity": 7, "raman_active": false, "kinetic_energy": "H 90%", "motion": "bends HPO₄ groups"}, {"frequency_cm-1": 1293, "symmetry": "Ag", "relative_intensity": null, "raman_active": true, "kinetic_energy": "H 89%", "motion": "bends HPO₄ groups"}, {"frequency_cm-1": 3092, "symmetry": "Ag", "relative_intensity": null, "raman_active": true, "kinetic_energy": "H 93%", "motion": "stretches O–H"}, {"frequency_cm-1": 3147, "symmetry": "Au", "relative_intensity": 100, "raman_active": false, "kinetic_energy": "H 94%", "motion": "stretches O–H"}]}, "structure": {"cell": {"a": 5.107, "b": 8.599, "c": 8.774, "alpha": 96.76, "beta": 100.57, "gamma": 106.01}, "sites": [["Na", "2i", 0.0881, 0.3126, 0.3073], ["Zn", "2i", 0.1729, 0.8826, 0.1071], ["Zn", "2i", 0.2759, 0.3874, 0.7386], ["H", "2i", 0.4164, 0.9292, 0.6244], ["P", "2i", 0.3436, 0.7436, 0.4194], ["P", "2i", 0.408, 0.25, 0.06], ["O", "2i", 0.0896, 0.5937, 0.3469], ["O", "2i", 0.2244, 0.1153, 0.1297], ["O", "2i", 0.2258, 0.2376, 0.8911], ["O", "2i", 0.2941, 0.814, 0.5834], ["O", "2i", 0.3078, 0.7719, 0.9487], ["O", "2i", 0.368, 0.8804, 0.3205], ["O", "2i", 0.3881, 0.3049, 0.551], ["O", "2i", 0.4394, 0.4133, 0.1619]], "relaxed_in": "r²SCAN", "starting_structure": "a measured one from the Crystallography Open Database"}, "ground_state": {"method": "r²SCAN", "program": "dft", "energy_above_hull_meV_per_atom": 0, "magnetic_order": "none"}, "notes_on_the_results": {"notes": ["The Born charges, as means over directions and each element's atoms, are 1.14 for Na, 2.09 for Zn, 0.75 for H, 3.31 for P and −1.59 for O. A line's dipole needn't follow from the mean Born charges, since their principal values run from 0.27 to 1.57 for H and from −2.75 to −0.84 for O."]}, "run_times": {"this_property": ["r²SCAN DFPT Γ-point phonons, permittivity and Born charges with their ground state (28 atoms, 36 k-points, further k-points of its own for the field's response): 2.2 min on 16 vCPUs (Intel Xeon)."]}}